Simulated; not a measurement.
{"formula": "MnCr2SbO8", "space_group": "Cmmm", "property": "Mössbauer parameters", "of": {"nucleus": "121Sb"}, "method": {"name": "r²SCAN", "program": "dft", "known_error": "In our tests its isomer shifts missed 16 measured ones by 0.5 mm/s on average, and its quadrupole couplings missed 83 measured ones of various elements, three of them Sb's, by 10% in the median."}, "notes": ["The parameters are for atoms at rest. Velocities are for the γ ray of 37.13 keV. They are calculated without the U, on the structure and in the magnetic order that r²SCAN+U gave. The coupling is eQVzz, for the ground level's tabulated quadrupole moment Q of −543 mb (Stone, IAEA, INDC(NDS)-0833, 2021).", "The hyperfine field rests on the calculated magnetic order, leaves out its orbital and dipolar parts, and isn't given as a value. At Sb in Pd₂MnSb it was 15% too large (Phys. Rev. C 13, OSTI 7362589).", "The isomer shift is against InSb, from the density at the nucleus by a straight line that is fitted to the measured shifts of 16 sites. In our tests that line put InSb itself at +0.47 mm/s, and not at zero. How well it ranks similar crystals hasn't been tested.", "Spin–orbit coupling is left out, which can move the gradients at and beside Sb. In our tests it moved some heavy elements' by next to nothing, and Bi's in Bi₂Se₃ by over half.", "The gradients are those of the magnetic state, whose order, uneven filling of the orbitals or slight distortion can give a site a gradient or an asymmetry that the structure's symmetry forbids.", "The remaining notes are on the crystal's structure and ground state.", "r²SCAN+U can choose the wrong magnetic order, or give one to a crystal that really has none."], "caution": "The crystal's structure or ground state is in some doubt; see the notes after the results.", "values": {"sites": {"Sb": {"isomer_shift_mm_per_s": 7.98, "quadrupole_coupling_mm_per_s": -3.7, "Vzz_1e21_V_per_m2": 8.44, "asymmetry": 0.48, "Vzz_axis": "along b", "contact_hyperfine_field_T": null}}}, "structure": {"cell": {"a": 6.327, "b": 6.399, "c": 5.967}, "sites": [["Mn", "2a", 0, 0, 0], ["Cr", "4l", 0, 0.5, 0.2414], ["Sb", "2d", 0, 0, 0.5], ["O", "4g", 0.3016, 0, 0], ["O", "4h", 0.3088, 0, 0.5], ["O", "8n", 0, 0.1946, 0.2406]], "relaxed_in": "r²SCAN+U (U = 1.7 eV on Mn and 1 eV on Cr)", "starting_structure": "a calculated one from the Alexandria database"}, "ground_state": {"method": "r²SCAN+U", "program": "dft", "energy_above_hull_meV_per_atom": 19, "magnetic_order": "ferrimagnetic", "kind_of_order_is_decided_in_this_method": false}, "notes_on_the_results": {"notes": ["At Sb the calculation gives a contact hyperfine field of +7.9 T, counted as positive along the crystal's net spin moment.", "By Löwdin's projections, Sb's valence shell holds 0.99 s and 1.75 p electrons, of which the p orbital along the axis of Vzz holds 0.57 electrons, and the two across it 0.59 each on average. These counts move charge from anions to cations, so they compare only between sites with like neighbours, and to about 0.03 electron. In our tests an imbalance of under 0.2 electron followed the gradient poorly. In a few test crystals an s electron was worth about −19 mm/s of shift, and a p electron +1.", "The remaining notes are on the crystal's structure and ground state.", "The magnetic order is undecided, since the lowest states are too close to rank with confidence.", "The electrons with a U may settle in several states, and this is the lowest that a search found in this cell.", "The ground state's Fermi level lies about 0.7 eV below a gap of about 0.4 eV, with 1 hole between them for every 12 atoms.", "The crystal comes out as a metal with its U, which suits insulators: a U favours moments, and an order of charges or orbitals that would open a gap can be missed."]}, "run_times": {"this_property": ["r²SCAN single point (12 atoms, 72 k-points, spin-polarised): 18 s on 4 vCPUs (AMD EPYC).", "r²SCAN single point, 2 runs (12 atoms, 720 k-points, spin-polarised): 35 to 36 s each on 16 vCPUs (AMD EPYC).", "r²SCAN single point with electric field gradients, 2 runs (12 atoms, spin-polarised): 28 s (720 k-points) and 56 s (1,568 k-points) on 16 vCPUs (AMD EPYC).", "Together these used 43 vCPU-minutes."]}}